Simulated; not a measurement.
{"material": "Hf0.5Zr0.5O2 with Al on 12.5% of the cation sites and W on 6.25% of the cation sites, stress-free", "wanted": "its permittivity, stiffness and piezoelectric constants", "series": ["Hf0.5Zr0.5O2 with 2n Al on cation sites and n W on cation sites, in a cell of 32 formula units, stress-free: the number n changes", "Fluorite oxides with 4 Al on cation sites and 2 W on cation sites, in a cell of 32 formula units, stress-free: the host changes", "Hf0.5Zr0.5O2 with 4 X on cation sites and 2 W on cation sites, in a cell of 32 formula units, stress-free: the element X changes"], "method": "Plane-wave PAW DFT in our DFT code, at 0 K, in a neutral periodic cell of 32 formula units, Hf13Zr13Al4W2O64, with a smooth cutoff centred at 570 eV (510 in HSE06). Structures were searched with the learned potential PET-MAD, and relaxed on the forces of r²SCAN+rVV10. The cations are in one fixed quasi-random arrangement. The search for the tetragonal phase leans against forms in which Hf and Zr lose their eighth bond, so such a form can lie lower. The cell's edges are relaxed and its angles held, but for the monoclinic one. Values in r²SCAN, PBEsol, LDA and HSE06 are each relaxed again in that functional, on its own lattice. Gaps are between the last filled and the first empty level on four k-points that include Γ, after a search for lower electronic states. Optical permittivities and Born charges are by perturbation theory, on k-points that our DFT code refines. The ions' harmonic response, the stiffness and the Berry phases are by finite differences on the k-point (¼, ¼, ¼), and in HSE06 on those four points.", "definitions": "Permittivities are relative and at fixed strain, stiffnesses are at fixed field, and piezoelectric constants are the proper ones. All are those of one domain, with no part from moving walls, hopping defects or a change of phase. Axes 1, 2 and 3 are x, y and z, which lie along or near each cell's a, b and c. In the polar phase a is the long axis, and c points along the polarisation as counted from the fluorite structure. The tetragonal phase has a cell like the fluorite's, and its fourfold axis is that of its largest shift, which is usually a. d33f is along c, with the plane across it clamped. A mean is a third of the trace. The effective polar frequency is that at which one vibration with all the Born charges' strength would give the ions' part of the permittivity. The shifts are means along axis 3, for a field or a strain along it, and linearity is tested only there. Coordinations are Hoppe's effective ones.", "known_errors": ["Mean errors of r²SCAN+rVV10 against measurements at room temperature, with marks that were set beforehand: monoclinic and polar fluorites' static permittivity, 17% on 4 values (mark 25%); bulk yttria-stabilised zirconia's static permittivity, 21% on 4 values (mark 20%) and 44% on 1 change with doping, which misses; doped tetragonal and cubic films' static permittivity, 41% on 6 values (mark 25%), which misses; yttria-stabilised zirconia's optical permittivity, 9% on 1 value (mark 10%).", "For HfO2 and its alloys alone, the sizes were off by these amounts: static permittivity −31 to +145% (8 values).", "For ZrO2 and its alloys alone, the sizes were off by these amounts: static permittivity −11 to +27% (6 values); optical permittivity +9% (1 value).", "Laboratories differ by up to about half on these permittivities. Stiffnesses, piezoelectric constants, strained films and uncompensated vacancies weren't checked against measurements.", "Against denser k-meshes, in one or two doped cells, the semilocal permittivities, stiffnesses and e33 moved by 0.2% at most, and the shears' e by under 2%, but the one k-point splits tetragonal HfO2's two equal principal values by up to 6%.", "In 16 polar cells VASP, along our DFT code's patterns of shifts, differed on average by 2.9% in the ions' part of ε33, 3.7% in e33 and 0.6% in C33.", "In 3 doped hafnias, the standard deviation between two or three quasi-random arrangements was 0 to 2% in the monoclinic phase's mean static permittivity, 1 to 5% in the polar one's, 18 to 39% in the tetragonal one's and 7 to 43% in e33.", "In 5 doped zirconias, the standard deviation between two or three quasi-random arrangements was 0 to 1% in the monoclinic phase's mean static permittivity, 1 to 10% in the polar one's, 2 to 7% in the tetragonal one's and 3 to 32% in e33."], "doubts": ["Some of these results are doubtful; see the notes after them."], "phases": {"polar orthorhombic (Pca2₁)": {"mean_static_permittivity": {"r²SCAN+rVV10": 26.9, "PBEsol": 27.8, "LDA": 24.8}, "static_permittivity_11_22_33": {"r²SCAN+rVV10": [19.8, 30.3, 30.7], "PBEsol": [21.1, 31.3, 31.1], "LDA": [20.1, 28.0, 26.2]}, "mean_optical_permittivity": {"r²SCAN+rVV10": 4.82, "PBEsol": 5.27, "LDA": 5.36}, "e33_C_per_m2": {"r²SCAN+rVV10": -2.22, "PBEsol": -2.08, "LDA": -2.1}, "e31_C_per_m2": {"r²SCAN+rVV10": -3.36, "PBEsol": -3.08, "LDA": -2.57}, "e32_C_per_m2": {"r²SCAN+rVV10": -2.26, "PBEsol": -2.21, "LDA": -1.99}, "e15_C_per_m2": {"r²SCAN+rVV10": -0.64, "PBEsol": -0.62, "LDA": -0.49}, "e24_C_per_m2": {"r²SCAN+rVV10": 0.63, "PBEsol": 0.73, "LDA": 0.62}, "d33_pm_per_V": {"r²SCAN+rVV10": -4.3, "PBEsol": -4.1, "LDA": -3.9}, "d31_pm_per_V": {"r²SCAN+rVV10": -16.7, "PBEsol": -15.5, "LDA": -7.3}, "d32_pm_per_V": {"r²SCAN+rVV10": -2.9, "PBEsol": -3.5, "LDA": -2.5}, "d15_pm_per_V": {"r²SCAN+rVV10": -16.9, "PBEsol": -17.8, "LDA": -7.8}, "d24_pm_per_V": {"r²SCAN+rVV10": 6.8, "PBEsol": 9.2, "LDA": 8.3}, "d33f_pm_per_V": {"r²SCAN+rVV10": -7.0, "PBEsol": -7.02, "LDA": -6.2}, "C11_C22_C33_GPa": {"r²SCAN+rVV10": [223, 347, 357], "PBEsol": [226, 332, 342], "LDA": [306, 367, 356]}, "C23_C13_C12_GPa": {"r²SCAN+rVV10": [113, 52, 86], "PBEsol": [107, 57, 85], "LDA": [117, 82, 112]}, "C44_C55_C66_GPa": {"r²SCAN+rVV10": [70, 42, 91], "PBEsol": [65, 40, 89], "LDA": [75, 67, 113]}, "Hill_bulk_and_shear_moduli_GPa": {"r²SCAN+rVV10": [146, 78], "PBEsol": [142, 74], "LDA": [178, 94]}, "gap_eV": {"r²SCAN+rVV10": 2.76, "PBEsol": 2.4, "LDA": 2.22}, "lattice_constants_A": {"r²SCAN+rVV10": [5.276, 4.984, 5.03], "PBEsol": [5.26, 4.982, 5.024], "LDA": [5.178, 4.935, 4.973]}, "no_value": {"r²SCAN": "It relaxed to a structure nearer to the Pbcn phase. It ended 0.12 Å rms from the pure Pbcn phase, with 0 atoms over 0.7 Å from its sites, and 2% of the way to the monoclinic phase.", "HSE06": "It relaxed to a structure nearer to the Pbcn phase. It ended 0.12 Å rms from the pure Pbcn phase, with 0 atoms over 0.7 Å from its sites, and 1% of the way to the monoclinic phase."}, "what_explains_them_in_r²SCAN+rVV10": {"volume_per_cation_site_A3": 33.07, "density_g_per_cm3": 7.854, "by_element": {"Al": {"coordination": 5.1, "bond_A": 1.928, "bader_charge_e": 2.6, "mean_born_charge_e": 3.46, "shift_against_O_pm_per_MV_per_cm": 0.55, "shift_against_O_pm_per_percent_of_strain": -1.05}, "Hf": {"coordination": 6.3, "bond_A": 2.109, "bader_charge_e": 2.73, "mean_born_charge_e": 5.23, "shift_against_O_pm_per_MV_per_cm": 1.18, "shift_against_O_pm_per_percent_of_strain": -1.19}, "Zr": {"coordination": 6.4, "bond_A": 2.13, "bader_charge_e": 2.69, "mean_born_charge_e": 5.3, "shift_against_O_pm_per_MV_per_cm": 1.14, "shift_against_O_pm_per_percent_of_strain": -1.52}, "W": {"coordination": 5.0, "bond_A": 1.884, "bader_charge_e": 3.12, "mean_born_charge_e": 6.65, "shift_against_O_pm_per_MV_per_cm": 1.1, "shift_against_O_pm_per_percent_of_strain": -2.09}, "O": {"coordination": 3.0, "bond_A": 2.068, "bader_charge_e": -1.36, "mean_born_charge_e": -2.56}}, "largest_shear_stress_that_the_held_shape_leaves_GPa": 0.4, "anions'_mean_polar_shift_A": 0.191, "effective_polar_frequency_per_cm": 281, "ions'_part_of_the_permittivity_33": {"linear": 25.8, "between fields of ±1 MV/cm": 26.0}, "with_the_ions_clamped": {"e33_C_per_m2": 0.49, "C33_GPa": 454}, "ions'_part_of_e33_C_per_m2": {"linear": -2.71, "between strains of ±0.5%": -2.72}}}, "tetragonal (P4₂/nmc)": {"mean_static_permittivity": {"r²SCAN+rVV10": 30.0, "r²SCAN": 32.1, "PBEsol": 31.9, "LDA": 29.6, "HSE06": 33.0}, "static_permittivity's_principal_values": {"r²SCAN+rVV10": [18.4, 29.9, 41.8], "r²SCAN": [18.3, 31.1, 46.8], "PBEsol": [19.6, 31.4, 44.7], "LDA": [19.9, 29.6, 39.3], "HSE06": [18.0, 30.3, 50.8]}, "mean_optical_permittivity": {"r²SCAN+rVV10": 4.79, "r²SCAN": 4.76, "PBEsol": 5.22, "LDA": 5.24, "HSE06": 4.45}, "Hill_bulk_and_shear_moduli_GPa": {"r²SCAN+rVV10": [183, 64]}, "gap_eV": {"r²SCAN+rVV10": 3.26, "r²SCAN": 3.27, "PBEsol": 2.89, "LDA": 2.87, "HSE06": 4.45}, "lattice_constants_A": {"r²SCAN+rVV10": [5.215, 5.022, 5.035], "r²SCAN": [5.242, 5.034, 5.049], "PBEsol": [5.205, 5.021, 5.033], "LDA": [5.141, 4.982, 4.992], "HSE06": [5.234, 5.027, 5.045]}, "share_of_Hf_and_Zr_with_eight_bonds_of_those_that_vacancies_allow": {"r²SCAN+rVV10": 0.5, "r²SCAN": 0.38, "PBEsol": 0.5, "LDA": 0.69, "HSE06": 0.38}, "what_explains_them_in_r²SCAN+rVV10": {"volume_per_cation_site_A3": 32.97, "density_g_per_cm3": 7.879, "by_element": {"Al": {"coordination": 4.5, "bond_A": 1.85, "bader_charge_e": 2.59, "mean_born_charge_e": 3.28, "shift_against_O_pm_per_MV_per_cm": 0.81}, "Hf": {"coordination": 6.5, "bond_A": 2.124, "bader_charge_e": 2.73, "mean_born_charge_e": 5.23, "shift_against_O_pm_per_MV_per_cm": 1.41}, "Zr": {"coordination": 6.3, "bond_A": 2.129, "bader_charge_e": 2.69, "mean_born_charge_e": 5.29, "shift_against_O_pm_per_MV_per_cm": 1.55}, "W": {"coordination": 5.3, "bond_A": 1.897, "bader_charge_e": 3.13, "mean_born_charge_e": 6.49, "shift_against_O_pm_per_MV_per_cm": 1.21}, "O": {"coordination": 2.9, "bond_A": 2.057, "bader_charge_e": -1.36, "mean_born_charge_e": -2.54}}, "largest_shear_stress_that_the_held_shape_leaves_GPa": 0.3, "anions'_mean_tetragonal_shift_along_a_b_c_A": [0.36, 0.04, 0.01], "effective_polar_frequency_per_cm": 260, "ions'_part_of_the_permittivity_33": {"linear": 34.5, "between fields of ±1 MV/cm": 34.8}}}, "monoclinic (P2₁/c)": {"mean_static_permittivity": {"r²SCAN+rVV10": 20.4, "r²SCAN": 20.7, "PBEsol": 20.6, "LDA": 19.7, "HSE06": 20.4}, "static_permittivity's_principal_values": {"r²SCAN+rVV10": [15.5, 20.5, 25.2], "r²SCAN": [15.8, 20.8, 25.5], "PBEsol": [16.2, 20.9, 24.7], "LDA": [15.6, 20.1, 23.5], "HSE06": [15.5, 20.1, 25.4]}, "mean_optical_permittivity": {"r²SCAN+rVV10": 4.68, "r²SCAN": 4.65, "PBEsol": 5.09, "LDA": 5.12, "HSE06": 4.35}, "Hill_bulk_and_shear_moduli_GPa": {"r²SCAN+rVV10": [204, 83]}, "gap_eV": {"r²SCAN+rVV10": 2.96, "r²SCAN": 3.0, "PBEsol": 2.53, "LDA": 2.46, "HSE06": 4.17}, "lattice_constants_A": {"r²SCAN+rVV10": [5.316, 5.072, 5.088], "r²SCAN": [5.333, 5.087, 5.1], "PBEsol": [5.295, 5.068, 5.103], "LDA": [5.235, 5.022, 5.072], "HSE06": [5.321, 5.086, 5.095]}, "what_explains_them_in_r²SCAN+rVV10": {"angles_deg": [90.0, 90.0, 98.6], "volume_per_cation_site_A3": 33.92, "density_g_per_cm3": 7.659, "by_element": {"Al": {"coordination": 5.0, "bond_A": 1.907, "bader_charge_e": 2.59, "mean_born_charge_e": 3.41, "shift_against_O_pm_per_MV_per_cm": 0.65}, "Hf": {"coordination": 6.5, "bond_A": 2.116, "bader_charge_e": 2.72, "mean_born_charge_e": 5.19, "shift_against_O_pm_per_MV_per_cm": 0.61}, "Zr": {"coordination": 6.4, "bond_A": 2.12, "bader_charge_e": 2.68, "mean_born_charge_e": 5.21, "shift_against_O_pm_per_MV_per_cm": 0.58}, "W": {"coordination": 5.5, "bond_A": 1.923, "bader_charge_e": 3.12, "mean_born_charge_e": 6.38, "shift_against_O_pm_per_MV_per_cm": 0.6}, "O": {"coordination": 3.1, "bond_A": 2.073, "bader_charge_e": -1.36, "mean_born_charge_e": -2.52}}, "largest_shear_stress_that_the_held_shape_leaves_GPa": 0.2, "effective_polar_frequency_per_cm": 327, "ions'_part_of_the_permittivity_33": {"linear": 15.6, "between fields of ±1 MV/cm": 15.6}}}}, "changes": {"from": "Hf0.5Zr0.5O2, stress-free", "the polar phase's mean static permittivity": {"r²SCAN+rVV10": 4.0, "PBEsol": 3.6, "LDA": 2.1, "methods_agree_on_the_sign": "yes"}, "the polar phase's e33, in C/m²": {"r²SCAN+rVV10": -0.7, "PBEsol": -0.64, "LDA": -0.49, "methods_agree_on_the_sign": "yes"}, "the polar phase's d33 with its plane clamped, in pm/V": {"r²SCAN+rVV10": -3.12, "PBEsol": -3.2, "LDA": -2.04, "methods_agree_on_the_sign": "yes"}, "the tetragonal phase's mean static permittivity": {"r²SCAN+rVV10": -30.2, "r²SCAN": -45.2, "PBEsol": -31.5, "LDA": -16.6, "HSE06": -29.9, "methods_agree_on_the_sign": "yes"}, "the monoclinic phase's mean static permittivity": {"r²SCAN+rVV10": 1.9, "r²SCAN": 1.9, "PBEsol": 1.2, "LDA": 1.2, "HSE06": 2.3, "methods_agree_on_the_sign": "yes"}}, "r²SCAN+rVV10_structure_of_the_polar_phase": {"cell_A": [[10.552, 0.0, 0.0], [0.0, 9.968, 0.0], [0.0, 0.0, 10.061]], "fractional_positions": {"Al": "0.9735 0.0050 0.9971; 0.4653 0.4963 0.4883; 0.5165 0.2404 0.2332; 0.2793 0.4996 0.7311", "Hf": "0.9866 0.9930 0.5010; 0.0155 0.7632 0.2459; 0.9973 0.4948 0.4972; 0.0174 0.2487 0.7487; 0.7384 0.7651 0.4945; 0.7293 0.2660 0.5021; 0.5160 0.7551 0.2497; 0.4739 0.4818 0.0183; 0.5096 0.2614 0.7561; 0.2665 0.9955 0.2458; 0.2336 0.7503 0.9998; 0.2340 0.7545 0.4976; 0.2285 0.2581 0.9998", "Zr": "0.0235 0.7597 0.7573; 0.9807 0.4849 0.0112; 0.0182 0.2492 0.2517; 0.7689 0.9938 0.7507; 0.7637 0.0015 0.2442; 0.7405 0.7516 0.0047; 0.7573 0.4872 0.2682; 0.7237 0.2565 0.0128; 0.4854 0.9880 0.9972; 0.4878 0.0075 0.4901; 0.2624 0.9923 0.7592; 0.2667 0.4863 0.2602; 0.2453 0.2637 0.5098", "W": "0.7849 0.4980 0.7437; 0.5098 0.7509 0.7330", "O": "0.8535 0.8450 0.8657; 0.8908 0.8555 0.6197; 0.8616 0.8600 0.3693; 0.9004 0.8686 0.1144; 0.9334 0.5855 0.8218; 0.8165 0.5924 0.5829; 0.9298 0.5948 0.3306; 0.8143 0.5886 0.0837; 0.8362 0.3696 0.8744; 0.9033 0.3713 0.6321; 0.8675 0.3559 0.3843; 0.8779 0.3505 0.1313; 0.9331 0.0891 0.8356; 0.8252 0.1024 0.5853; 0.9249 0.0941 0.3319; 0.8227 0.0928 0.0714; 0.5981 0.8563 0.8618; 0.6384 0.8874 0.6240; 0.6147 0.8963 0.3724; 0.6434 0.8877 0.1176; 0.6869 0.6260 0.8191; 0.5651 0.6529 0.5858; 0.6837 0.6649 0.3255; 0.5691 0.6484 0.0771; 0.5857 0.3697 0.9048; 0.6678 0.3809 0.6734; 0.6202 0.4220 0.4254; 0.6195 0.3820 0.1565; 0.6715 0.1385 0.8431; 0.5736 0.1615 0.5843; 0.6722 0.1706 0.3285; 0.5706 0.1432 0.0918; 0.3588 0.8526 0.8736; 0.3973 0.8525 0.6315; 0.3624 0.8649 0.3786; 0.3954 0.8555 0.1244; 0.4441 0.6120 0.8214; 0.3240 0.5966 0.5770; 0.4324 0.5986 0.3351; 0.3174 0.5897 0.0847; 0.3381 0.3860 0.8759; 0.4086 0.3788 0.6311; 0.3675 0.3694 0.3898; 0.3841 0.3381 0.1363; 0.4283 0.0952 0.8284; 0.3253 0.0926 0.5812; 0.4323 0.1075 0.3216; 0.3178 0.0853 0.0652; 0.1037 0.8950 0.8928; 0.1420 0.8911 0.6308; 0.1104 0.8938 0.3793; 0.1555 0.8694 0.1408; 0.1881 0.6429 0.8195; 0.0682 0.6609 0.5754; 0.1765 0.6519 0.3314; 0.0651 0.6526 0.0724; 0.0825 0.3648 0.8944; 0.1558 0.3966 0.6433; 0.1177 0.3885 0.3833; 0.1335 0.3886 0.1325; 0.1843 0.1591 0.8221; 0.0747 0.1574 0.5745; 0.1838 0.1572 0.3293; 0.0696 0.1356 0.0811"}}, "notes_on_the_results": {"doubts": ["The polar phase's softest strain has a modulus of 36 GPa in r²SCAN+rVV10, 33 GPa in PBEsol and 58 GPa in LDA, so the constants d that involve it are uncertain.", "In every method the tetragonal cell has distorted with the cell's own period, and only 38 to 69% of the Hf and Zr that could have eight bonds keep them. That can halve its permittivity."]}, "run_times": ["one phase's search with PET-MAD, and its r²SCAN+rVV10 relaxations in our DFT code, 6 runs (96 atoms): 329 to 675 s each on 8 vCPUs (AMD EPYC, Intel Xeon).", "r²SCAN+rVV10 relaxations and responses to fields and strains, for 3 phases, in our DFT code (96 atoms): 9,050 s on 16 vCPUs (Intel Xeon).", "the phases relaxed again in r²SCAN, in our DFT code, with steps from PET-MAD (96 atoms): 469 s on 8 vCPUs (Intel Xeon).", "r²SCAN relaxations and responses to fields and strains, for 2 phases, in our DFT code (96 atoms): 789 s on 16 vCPUs (AMD EPYC).", "the phases relaxed again in PBEsol, in our DFT code, with steps from PET-MAD (96 atoms): 200 s on 8 vCPUs (Intel Xeon).", "PBEsol relaxations and responses to fields and strains, for 3 phases, in our DFT code (96 atoms): 1,355 s on 16 vCPUs (AMD EPYC).", "the phases relaxed again in LDA, in our DFT code, with steps from PET-MAD (96 atoms): 364 s on 8 vCPUs (Intel Xeon).", "LDA relaxations and responses to fields and strains, for 3 phases, in our DFT code (96 atoms): 1,722 s on 16 vCPUs (AMD EPYC).", "HSE06 relaxations and responses to fields and strains, for 3 phases, in our DFT code (96 atoms): 16,308 s on 16 vCPUs (Intel Xeon)."]}